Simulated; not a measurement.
{"formula": "Nb14InSn", "space_group": "Cmmm", "property": "plasma frequency and Fermi velocity", "method": {"name": "r²SCAN", "program": "The DFT code and BoltzTraP2 26.3.1", "known_error": "In our tests on 28 metals, its plasma frequencies missed the measured ones by 13% in the median and were mostly too high, most of all in the magnets Fe and FeSn, at 1.7 and 2.6 times the measured."}, "notes": ["BoltzTraP2 interpolated the bands from 6000 irreducible k-points. The sums over the Fermi surface are at 300 K, without spin–orbit coupling. The plasma frequency is Drude's, unscreened. All electrons are taken to have one mean free path λ, which isn't calculated. Correlations that make electrons heavier are left out."], "structure": {"cell": {"a": 6.878, "b": 9.279, "c": 9.215}, "sites": [["Nb", "2a", 0, 0, 0], ["Nb", "2b", 0.5, 0, 0], ["Nb", "4e", 0.25, 0.25, 0], ["Nb", "4f", 0.25, 0.25, 0.5], ["Nb", "8n", 0, 0.2493, 0.2566], ["Nb", "8o", 0.2501, 0, 0.2398], ["In", "2c", 0.5, 0, 0.5], ["Sn", "2d", 0, 0, 0.5]], "relaxed_in": "r²SCAN", "starting_structure": "a calculated one from the Alexandria database"}, "values": {"plasma_frequency_eV": 4.51, "rms_fermi_velocity_1e5_m_per_s": 3.64, "resistivity_times_mean_free_path_1e-16_ohm_m2": 9.52, "lowest_plasma_frequency_eV": 3.83, "highest_plasma_frequency_eV": 5.61, "resistivity_times_mean_free_path_along_best_axis_1e-16_ohm_m2": 6.37, "resistivity_times_mean_free_path_along_worst_axis_1e-16_ohm_m2": 12.8}, "ground_state": {"method": "r²SCAN", "program": "dft", "energy_above_hull_meV_per_atom": 28, "magnetic_order": "none"}, "notes_on_the_results": {"notes": ["The plasma frequency is 5.61 eV along a, 3.84 along b and 3.83 along c, with a root mean square of 4.51. On their own k-mesh, these sums have 1.08 states per eV and atom at the Fermi level.", "The resistivity times λ is 6.37 × 10⁻¹⁶ Ω m² along a, 12.5 along b and 12.8 along c, with a harmonic mean of 9.52."]}, "run_times": {"this_property": ["r²SCAN single point with band energies, 19 runs (16 atoms, 144 k-points): from 18 s (bands at 55 k-points) to 2.0 min (bands at 857 k-points) on 16 vCPUs, summing to 18 min.", "BoltzTraP2, band interpolation and Boltzmann transport, 5 runs (16 atoms, 14 bands): from 3 s (55 irreducible k-points) to 30 s (2,156 irreducible k-points) on 4 vCPUs (AMD EPYC), summing to 48 s.", "BoltzTraP2, band interpolation and Boltzmann transport (16 atoms, 14 bands, 6,000 irreducible k-points): 2.6 min on 32 vCPUs (AMD EPYC).", "Together these used 6.3 vCPU-hours."]}}